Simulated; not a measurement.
{"formula": "AgBi(SO4)2", "space_group": "R-3", "property": "refractive index and optical absorption", "method": {"name": "r²SCAN by independent particles, moved to HSE06's gap, without excitons, local fields, phonons or spin–orbit coupling", "program": "dft", "known_error": "In our tests on 54 crystals with direct gaps over 1.2 eV, it missed the refractive index measured below the gap by 3% on average, while Abbe numbers were about a quarter too high, and absorption near the edge was often only half the measured."}, "notes": ["If p, d or f levels of Bi form a band edge, spin–orbit coupling mixes them, which can brighten a weak or forbidden transition, though not one that parity forbids, and can shrink the spread between polarisations.", "The onsets share the error of HSE06's gap. In our tests on 56 compounds of Tl, Pb or Bi, HSE06 without spin–orbit coupling missed the measured gap by 0.5 eV on average, and was usually too wide.", "Coordinates of k are in the reciprocal axes of the conventional cell.", "The remaining notes are on the crystal's structure and ground state.", "r²SCAN puts Cu's and Ag's filled d levels too high, so such a compound's gap is typically 0.8 to 1.5 eV too narrow, and can close.", "With spin–orbit coupling a gap in r²SCAN is usually too narrow, so it needn't be nearer the real one than the gap without."], "caution": "Some of these results are doubtful; see the notes after them.", "structure": {"cell": {"a": 5.037, "c": 21.271}, "sites": [["Ag", "3a", 0, 0, 0], ["Bi", "3b", 0, 0, 0.5], ["S", "6c", 0, 0, 0.2568], ["O", "6c", 0, 0, 0.3247], ["O", "18f", 0.0277, 0.2907, 0.7684]], "relaxed_in": "r²SCAN", "starting_structure": "a calculated one from the Alexandria database"}, "values": {"refractive_index_at_long_wavelengths": 1.84, "electronic_permittivity": 3.38, "refractive_index_at_589_nm": 1.87, "refractive_index_at_589_nm_by_polarisation": {"across c": 1.86, "along c": 1.88}, "birefringence_at_long_wavelengths": 0.017, "birefringence_at_589_nm": 0.019, "abbe_number": 43, "onset_of_direct_absorption_at_1_per_μm_eV": 5.71, "onset_above_band_gap_eV": 0.57, "onset_of_direct_absorption_at_10_per_μm_eV": 5.9, "direct_absorption_at_589_nm_per_μm": 0, "efficiency_of_an_ideal_solar_cell_0.5_μm_thick_by_direct_absorption_percent": 0.0}, "ground_state": {"method": "r²SCAN", "program": "dft", "energy_above_hull_meV_per_atom": 32, "magnetic_order": "none"}, "notes_on_the_results": {"notes": ["Every transition is moved up by 1.32 eV, which makes the least direct gap 5.59 eV, as in HSE06. The band gap in HSE06 is 5.13 eV, and without phonons nothing is absorbed between the two.", "The transition across r²SCAN's least direct gap, at the zone-boundary point k = (0, 0, 1.5), is forbidden or nearly so: its Kane energy 2|p|²/m is under 0.01 eV. The first transition at that point whose mean Kane energy is 1 eV or more lies 0.36 eV higher.", "Some polarisation reaches 1 per μm at 5.64 eV, and at 5.83 eV all of them do, a spread of 0.18 eV. By axis, it is first reached at 5.83 eV across c and 5.64 eV along c.", "Up to 13 eV, the mean ε₂, smoothed, has peaks of 3.2 at 6.6 eV, 3.6 at 7.2 eV, 3.6 at 8.8 eV and 2.9 at 10.4 eV.", "Spin–orbit coupling, which is left out, narrows the least direct gap by 1.17 eV, and may move the onsets by as much."]}, "run_times": {"this_property": ["HSE06 single point (12 atoms, 32 k-points): 8 s on 16 vCPUs (AMD EPYC).", "r²SCAN single point with independent-particle optics, 2 runs (12 atoms, 108 k-points): 11 s (1 k-point for the optics, 21 empty bands) and 3.5 min (35 empty bands) on 4 vCPUs (AMD EPYC).", "Together these used 17 vCPU-minutes."]}}